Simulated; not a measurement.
{"formula": "TbMnO3", "space_group": "Pnma", "property": "relaxed structure and ground state", "method": {"name": "vdW-DF3-opt2", "program": "VASP 6.6.1", "in_general": "The crystal is relaxed with density functional theory in VASP, a plane-wave PAW code, using vdW-DF3-opt2, a nonlocal van der Waals functional, with spin. DFT starts from a learned potential's guess (PET-MAD or PET-OMat) where that lies near the starting structure, and from the starting structure too where the guess goes far. A few collinear magnetic orders are tried wherever a moment survives, and the relaxation keeps the starting symmetry unless such an order lowers it. All this is at 0 K, for perfectly ordered crystals, without zero-point energy, spin–orbit coupling or a Hubbard U. VASP gives the energies, forces and stresses, and our own optimiser moves the atoms and the cell, with the stress corrected for the finite cutoff.", "caveats": ["Holding 4f in the core can leave false steps in formation energy against La and Lu, which keep it in the valence. We haven't measured them in vdW-DF3-opt2. A frozen 4f shell overstates the lanthanides' contraction. In our r²SCAN tests against measured cells, insulators' volumes were typically 2% too large with Pr or Nd and 1 to 2% too small with Dy to Tm, against 0.5% too large with Y, La or Lu.", "Tb's filled 4f level can really lie above the anions' bands, and narrow the gap greatly. Tb₂O₃'s measured optical gap is 3.8 eV (quoted by Gillen et al., arXiv:1208.0503), while in our test HSE06 gave 5.1 with that shell frozen.", "This functional's exchange is a GGA's, which makes a magnetic insulator's gap far too narrow, or closes it. In our test rev-vdW-DF2 gave NiCl₂ 1.0 eV, where HSE06 gave 4.2.", "Our PAW files hold the 4f electrons of Tb in the core, as those of a trivalent ion, so its 4f moments and levels are left out unless a method treats that shell by name."]}, "notes": ["Tb is calculated as trivalent, with its 4f electrons held in the core, so their moment and levels are left out.", "This functional's exchange is a GGA's, which makes a magnetic insulator's gap far too narrow, or closes it. In our test rev-vdW-DF2 gave NiCl₂ 1.0 eV, where HSE06 gave 4.2."], "values": {"volume_Å3_per_atom": 11.24, "density_g_per_cm3": 7.74, "formation_energy_eV_per_atom": -2.876, "band_gap_eV": 0.45, "least_direct_gap_eV": 0.58, "magnetic_order_without_4f_moments": "antiferromagnetic", "net_spin_moment_without_4f_moments_μB_per_formula_unit": 0.0, "largest_atomic_spin_moment_without_4f_moments_μB": 2.99}, "structure": {"cell": {"a": 5.852, "b": 7.34, "c": 5.235}, "sites": [["Tb", "4c", 0.0864, 0.25, 0.4797], ["Mn", "4a", 0, 0, 0], ["O", "4c", 0.4678, 0.25, 0.608], ["O", "8d", 0.1749, 0.552, 0.7003]], "relaxed_in": "vdW-DF3-opt2", "starting_structure": "a measured one from the Crystallography Open Database", "before_relaxation": {"space_group": "Pnma", "cell": {"a": 5.856, "b": 7.401, "c": 5.302}, "sites": [["Tb", "4c", 0.081, 0.25, 0.4836], ["Mn", "4a", 0, 0, 0], ["O", "4c", 0.4694, 0.25, 0.6083], ["O", "8d", 0.1733, 0.5523, 0.7085]]}}, "measured": ["Measured at an unlisted temperature: a = 5.856 Å, b = 7.401 Å and c = 5.302 Å (Blasco et al., Physical Review B 62, 5609, 2000; COD 1525688). The relaxed volume is 2.1% smaller. In the measured cell, the relaxed fractional coordinates put every atom within 0.05 Å of its measured place."], "notes_on_the_results": {"notes": ["Relaxed TbMnO₃: space group Pnma, 20 atoms in the primitive cell, 11.24 Å³ per atom, 7.74 g/cm³", "Neighbours: Tb has 8 O at 2.27 to 2.55 Å [1 more O at 3.15 Å]. Mn has 6 O (2 at 1.91, 2 at 1.93 and 2 at 2.21 Å) [MnO₆ octahedron, uneven bonds, angles 87 to 93°]. O1 has 2 Mn at 1.93 Å (144° apart) and 2 Tb at 2.27 and 2.33 Å. O2 has 2 Mn at 1.91 and 2.21 Å and 3 Tb (1 at 2.31, 1 at 2.49 and 1 at 2.55 Å). The shortest Tb–Mn distance is 3.04 Å, Mn–Mn 3.67 Å and Tb–Tb 3.79 Å.", "Formation energy: −2.876 eV per atom, from hcp Tb (space group P6_3/mmc), antiferromagnetic fcc Mn (space group Fm-3m, not its usual form) and O₂ molecules.", "Holding 4f in the core can leave false steps in formation energy against La and Lu, which keep it in the valence. We haven't measured them in vdW-DF3-opt2. A frozen 4f shell overstates the lanthanides' contraction. In our r²SCAN tests against measured cells, insulators' volumes were typically 2% too large with Pr or Nd and 1 to 2% too small with Dy to Tm, against 0.5% too large with Y, La or Lu. Tb's filled 4f level can really lie above the anions' bands, and narrow the gap greatly. Tb₂O₃'s measured optical gap is 3.8 eV (quoted by Gillen et al., arXiv:1208.0503), while in our test HSE06 gave 5.1 with that shell frozen.", "Magnetism: antiferromagnetic, with no net moment. Spins are opposed in all of the Mn–Mn pairs at 3.67 Å and in half at 3.93 Å. The spins form (120) layers 1.6 Å apart, two up and two down. The pairs that O bridges at over 140° are Mn–O–Mn at 3.67 Å (144°), all opposed; and Mn–O–Mn at 3.93 Å (145°), half opposed. The moments within atomic spheres, whose radii are about 0.4 of each atom's shortest bond and so grow with it, are Mn ±2.99; O2 ±0.06 and 0.00 μB. Tb's 4f moment is left out, since its 4f electrons are held in the core.", "This is the lowest state found from 18 collinear starts. On the structure relaxed from parallel spins, rougher runs with fewer k-points give the states these energies in meV per Mn, by the share of Mn–Mn pairs that are opposed: parallel, 0; none at 3.78 Å, half at 3.86 Å and none at 5.26 Å, +2.4; none at 3.78 Å, half at 3.86 Å and all at 5.26 Å, +3.1; half at 3.78 Å, none at 3.86 Å and none at 5.26 Å, +6.8; this order (all at 3.78 Å, half at 3.86 Å and none at 5.26 Å), +24; all at 3.78 Å, all at 3.86 Å and none at 5.26 Å, +108. With each relaxed and with the full k-points, this state lies 37 meV per Mn below parallel spins. The list leaves out further states, from +8.4 up.", "This order shifts atoms by up to 0.04 Å, which is averaged out in the structure above. Before that averaging, Mn has 6 O (4 at 1.91 to 1.93 and 2 at 2.17 to 2.24 Å).", "Band gap (vdW-DF3-opt2): 0.45 eV, indirect. The least direct gap is 0.58 eV. That is in the zone of the magnetic cell, which is twice as large as the crystal's primitive cell and folds its bands."]}, "run_times": {"this_calculation": ["VASP, vdW-DF3-opt2 single point, 31 runs (spin-polarised): from 69 s (20 atoms, 24 k-points, light settings) to 38 min (80 atoms, 16 k-points, light settings) on 32 vCPUs, summing to 3.4 h.", "The learned potential PET-OMat, finite-difference Hessian to precondition DFT's relaxation, 8 runs: from 5 s to 11 s (both of those: 20 atoms) on 4 vCPUs (AMD EPYC), summing to 59 s.", "VASP, vdW-DF3-opt2 relaxation, 8 runs (spin-polarised): from 12 min (20 atoms, 96 k-points, 6 steps) to 97 min (40 atoms, 54 k-points, 9 steps) on 32 vCPUs, summing to 5.6 h.", "VASP, vdW-DF3-opt2 single point with band energies (40 atoms, 64 k-points, bands at 96 k-points, spin-polarised): 60 min on 32 vCPUs (AMD EPYC).", "Together these used 321 vCPU-hours."]}}